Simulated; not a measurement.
{"formula": "Cd5SeS4", "space_group": "R3m", "property": "point defect", "of": {"defect": "F on Se's site"}, "method": {"name": "r²SCAN+rVV10 supercell at one k-point, searched from several starting structures in PBEsol, corrected for its size, and set against HSE06's band edges", "program": "VASP 6.6.1, with our DFT code for the band edges and the permittivity, and pydefect 0.10.1 for the correction", "known_error": "Twenty donors' levels were 0.15 eV from measured ones on average, but the seven deeper than 0.1 eV were 0.4 off and the worst 1.4; formation energies were 0.5 eV off for Schottky and Frenkel pairs, nearly all in halides, and a like calculation of neutral oxygen vacancies was 0.8 eV off."}, "notes": ["Charges from +1 to −1 were calculated, in a supercell of 70 atoms whose images lie 11.0 Å apart. There, at one k-point, VASP relaxed ten defect structures with PBEsol, and then, with r²SCAN+rVV10, the best at each charge that the defect held. A relaxation stops, often at its first step in the second functional, once it is predicted to gain under 4 meV more in the first or 8 meV in the second, and that gain is counted. One that runs out of steps may have up to 50 meV left. The size correction (after Kumagai and Oba) uses a static permittivity of 9.1 to 9.2 by axis.", "Only the nearest neighbours are listed, so longer bonds may be left out.", "The remaining notes are on the crystal's structure and ground state.", "The gap in r²SCAN+rVV10 is typically 20 to 30% too narrow, by our tests."], "values": {"host_band_gap_eV": 1.71, "stable_charges": [1, -1], "transition_levels": [{"charges": "+1/-1", "above_valence_band_eV": 1.54, "below_conduction_band_eV": 0.17}], "formation_energy_with_fermi_level_at_valence_band_top_eV": {"+1": -0.4, "-1": 2.68}, "formation_energy_with_fermi_level_in_mid_gap_eV": 0.46, "growth_for_these_energies": {"favours_the_defect": "most", "chemical_potentials_from_elements_at_0_K_eV": {"F": -3.79, "Se": -1.45}, "in_equilibrium_with": ["the phases into which the crystal would decompose, in its place", "elemental Cd", "solid CdS from the Materials Project", "solid CdF₂ from the Materials Project"]}}, "structure": {"cell": {"a": 4.171, "c": 51.133}, "sites": [["Cd", "3a", 0, 0, 0], ["Cd", "3a", 0, 0, 0.1965], ["Cd", "3a", 0, 0, 0.3987], ["Cd", "3a", 0, 0, 0.5955], ["Cd", "3a", 0, 0, 0.7976], ["Se", "3a", 0, 0, 0.6471], ["S", "3a", 0, 0, 0.0494], ["S", "3a", 0, 0, 0.2461], ["S", "3a", 0, 0, 0.4483], ["S", "3a", 0, 0, 0.8472]], "relaxed_in": "r²SCAN+rVV10", "starting_structure": "a calculated one from the Alexandria database"}, "ground_state": {"method": "r²SCAN+rVV10", "program": "our DFT code", "energy_above_hull_meV_per_atom": 7, "magnetic_order": "none"}, "notes_on_the_results": {"notes": ["Aligned by the mean electrostatic potential, HSE06's valence-band top lies 0.30 eV below r²SCAN+rVV10's, and its conduction-band bottom 0.26 eV above r²SCAN+rVV10's, whose gap is 1.15 eV with the supercell's settings. Unless it is said below, a deep level stays put while those edges move, so its depth changes by that edge's shift.", "The level (+1/−1) takes more than one electron at once (negative U), and there the charge 0 lies 0.15 eV higher by a hydrogen-like estimate.", "At a charge of +1, it has 4 Cd at 2.45 to 2.60 Å, where Se had 4 Cd at 2.61 to 2.64 Å. At a charge of −1, it has 3 Cd at 2.16 to 2.43 Å, where Se had 4 Cd at 2.61 to 2.64 Å, and lies 1.0 Å off the site, and 3 Cd atoms have moved 0.6 to 0.7 Å towards the defect's site.", "These energies put the crystal 7 meV per atom above its competing phases, which is within the functional's error, so the chemical potentials are those at which those phases coexist.", "F₂ is taken as no richer than at 1000 K and 1 bar, and all else is at 0 K. With the Fermi level less than 0.40 eV above the valence-band top its energy is below zero, so it would form until it had pushed the Fermi level back."]}, "run_times": {"this_property": ["Our DFT code, r²SCAN single point, 2 runs (10 atoms): 5 s (49 k-points) and 12 s (196 k-points) on 4 vCPUs (Intel Xeon).", "Our DFT code, r²SCAN single point with band energies, 3 runs (10 atoms): from 11 s (100 k-points, bands at 4 k-points) to 26 s (49 k-points, bands at 3 k-points) on 4 vCPUs (Intel Xeon), summing to 53 s.", "Our DFT code, HSE06 single point (10 atoms, 100 k-points): 60 s on 16 vCPUs (Intel Xeon).", "Our DFT code, r²SCAN DFPT Γ-point phonons, permittivity and Born charges with their ground state (10 atoms, 121 k-points, 864-point k-mesh for the field's response in a reduced basis): 24 min on 16 vCPUs (Intel Xeon).", "pydefect, finite-size charge corrections, 9 runs: 2 to 3 s each on 4 vCPUs (Intel Xeon), summing to 20 s.", "Its runs, timed or not, include those on the perfect crystal, and any on an element, but not those behind its hull of competing phases."]}}